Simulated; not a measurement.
{"title": "ClF₃ breaking its Cl–F bond, on bare CoSi₂(111), ending in a Si–Co–Si trilayer", "sort": "an etchant's dissociation", "process": "chemical etching, by neutral molecules or atoms in a vacuum, with no ions, light or solvent", "equation": "the surface + ClF₃(g) → Cl (on 1 Co and 1 Si) + 3 F (each on 1 Si)", "notation": "A star marks an atom that is bound to the rest of the solid, a dot a dangling bond, and (g) one molecule or atom in the gas.", "surface": "bare CoSi₂(111), ending in a Si–Co–Si trilayer.", "molecules": ["ClF₃, chlorine trifluoride"], "series": [{"series": "A molecule breaks one of its bonds on a bare surface (the surface: bare CoSi₂(111), ending in a Si–Co–Si trilayer)", "what_changes": "the etchant", "here": "ClF₃"}, {"series": "A molecule breaks one of its bonds on a bare surface (the etchant: ClF₃)", "what_changes": "the surface and its site", "here": "bare CoSi₂(111), ending in a Si–Co–Si trilayer"}], "method": {"slab": "The slab was cut from the bulk crystal, with 3 Si–Co–Si trilayers. The lowest is held at the bulk's places. For this record DFT relaxed all but the 27 held atoms of the slab's 81 (Co₂₇Si₅₄), in a periodic cell of 11.26 by 11.26 Å at 120° (1.10 nm²) that is 25 Å high.", "dft": "Plane-wave PAW DFT, with a cutoff of 570 eV (around which the plane waves fade out), a 3×3 mesh of k-points shifted from Γ by 0.5 and 0.5 of a step, Gaussian smearing of 0.2 eV and a dipole correction. Each gas is one molecule in a box, at the same cutoff. Structures were converged on r²SCAN+rVV10's own forces, to 0.03 eV/Å unless a doubt says otherwise, by our optimiser, in which a learned potential only chooses the next point. Each energy is then a single point with a search for lower electronic states, magnetic ones included. The values in rev-vdW-DF2 and RPBE are such single points on r²SCAN+rVV10's structures, and not those methods' own minima or saddles. RPBE has no dispersion term, so can put a state that dispersion binds, as it does a large adsorbed molecule, far too high.", "search": "Paths were searched with the potential PET-MAD (PET-MAD-S 1.6, learned from r²SCAN without spin), with D3(BJ) added. From 12 choices of reacting atoms it relaxed 80 poses with the bonds half made, tried to climb from 10 of them to saddles, and drove the bonds from 10 other starts, and found 10 paths, repeats included. The choices were of these sorts: with only F drawn to Si; with only F drawn to Co; with F drawn to Co and Cl to Si; with F drawn to Si and Cl to Co; with F drawn to Si and Cl to Si; with F drawn to Co and Cl to Co. One of the lowest paths was then tried in DFT. A lower path, or another reaction altogether, may exist. Any barrier between the gas and the path's start wasn't searched for in DFT. Beside those counts, a second search from 24 new starts, with another learned potential, offered DFT no further path. The lowest product was sought from poses of the whole gas, and then by 621 relaxations in another learned potential, with the fragments set down at random sites or as in like cases' products. DFT relaxed 1 of the forms that those searches gave. The times that are listed leave out those searches' runs on the potentials.", "zero_point_terms": "They are harmonic, from the vibrations of 22 atoms at and around the reacting bonds, with all the others held."}, "known_errors": ["This sort of step hasn't been checked against measurements. Where 17 saddles from the same search were set against experiments, mostly for small molecules on silicon and metals, r²SCAN+rVV10's energy from the gas was off by 0.38 eV on average (70% of their mean size), and too low in 16. In a related check of 14 measured bonds of H, O, Cl and I atoms to metals, r²SCAN+rVV10 overbound by a mean 12% (28% in the four with a halogen), where RPBE erred by 5%.", "In a random 44 steps with a whole barrier, a harder search from another seed moved that by a mean 0.04 eV (3%), and lowered no highest saddle by over 0.05 eV, but in two it found only a barrier 0.3 or 0.5 eV (5 or 48%) higher. Of eight with a partial or stray path, it lowered one by 1.05 eV (75% of those barriers' mean). Of 11 with no barrier, it gave a saddle in one. ", "Energies are electronic ones, extrapolated to no smearing, with no zero-point, thermal or entropy terms and no spin–orbit coupling. They hold for this slab and coverage, and the slab's size wasn't varied for this case."], "doubts": ["Some of these results are doubtful; see the notes after them."], "reacting_bonds": {"mechanism_searched": "One Cl–F bond parts. The halves were drawn towards open atoms of the surface, but are free to end anywhere, or to part further.", "site_and_mechanism": "with F drawn to Co and Cl to Co", "bonds_to_break": ["F83–Cl82"], "pairs_that_the_search_drew_together": ["Co64–F83", "Co65–Cl82"]}, "outcome": "No barrier was found along this path. DFT followed it downhill to the reacted state. It starts 0.35 eV below the reactants apart, with the gas's nearest atom 3.2 Å from one of the surface's. DFT also met a lower product, in which the slab has rebuilt, with its atoms moving by up to 1.0 Å, for a reaction energy of -13.37 eV in r²SCAN+rVV10. A separate search gave no usable product with just one of the gas's bonds parted.", "values": [{"quantity": "barrier from the path's start to its end", "definition": "No saddle was found, in r²SCAN+rVV10. The other methods didn't test that.", "eV": {"r²SCAN+rVV10": 0.0}}, {"quantity": "reaction energy, with further reactions", "definition": "The energy of the path's end less that of the reactants apart. It's negative where the step releases energy. The product is the minimum in which this path ends, and may not be the lowest. It isn't that of the equation as written, since other bonds have changed too (in the path's end, Si47–Si62, Si48–Si63, Si49–Si55, Si50–Si56, Si52–Si58 and Si54–Si60 parted).", "eV": {"r²SCAN+rVV10": -12.68, "rev-vdW-DF2": -11.01, "RPBE": -9.97}, "agreement": "The slab's 2 methods with dispersion agree on the sign, and span 1.67 eV, or 13% of r²SCAN+rVV10's value. RPBE, without dispersion, has the same sign as r²SCAN+rVV10.", "zero_point_term_to_add_eV": {"r²SCAN+rVV10": 0.19}}], "notes": ["A separate search over sites and conformers found no product of this equation alone that lies more than 0.05 eV below this path's."], "states": {"about": "All of these are r²SCAN+rVV10's, unless a key names another method. An atom's number is its place in the cell, and a bonded neighbour is any atom within about 1.3 times the sum of the covalent radii, which at a saddle can be a mere contact. Energies count from the surface before the step, with any arriving gas far away. Bader's charges are left out where their basins were doubtful, and on a slab with covalent bonds between like atoms, where their signs can mislead. Löwdin's are on another scale, and are too positive by the electrons that their orbitals miss, as their mean shows. Where a molecule has no bound empty level, its LUMO is a state of its box. A d band's centre is taken from 10 eV below the Fermi level to 5 eV above. The dipole is the whole cell's, and is positive where its positive end is on top.", "in_order": [{"state": "the surface before the step", "is": "a minimum", "bonded_neighbours_Å": {"Co64": "Si75 2.26, Si81 2.27, Si73 2.27, Si48 2.30, Si61 2.30, Si63 2.31, Si55 2.31", "Co65": "Si73 2.26, Si74 2.27, Si79 2.27, Si46 2.30, Si62 2.30, Si61 2.31, Si56 2.31"}, "loewdin_charges_e": {"Co64": 0.38, "Co65": 0.38, "mean of all atoms": 0.12}, "work_function_eV": 5.33, "d_band_centres_from_the_fermi_level_eV": {"Co64": -1.5, "Co65": -1.5}, "dipole_e_Å": -0.06}, {"state": "the arriving gas", "is": "a molecule of ClF₃", "lengths_Å": {"F83–Cl82": 1.71}, "bonded_neighbours_Å": {"Cl82": "F84 1.61, F83 1.71, F85 1.71", "F83": "Cl82 1.71"}, "loewdin_charges_e": {"Cl82": 1.3, "F83": -0.4, "mean of all atoms": 0.07}, "homo_lumo_gap_eV": {"r²SCAN+rVV10": 3.45}}, {"state": "the path's start", "is": "no minimum, but the point from which DFT's free relaxation began, as the potential's search placed it", "energy_eV": -0.35, "lengths_Å": {"F83–Cl82": 1.74, "Co64–F83": 4.07, "Co65–Cl82": 4.14}}, {"state": "the path's end", "is": "a minimum", "energy_eV": -12.68, "lengths_Å": {"F83–Cl82": 3.59, "Co64–F83": 3.27, "Co65–Cl82": 2.48}, "bonded_neighbours_Å": {"Co64": "Si63 2.19, Si48 2.23, Si55 2.23, Si73 2.26, Si61 2.29, Si81 2.33, Si75 2.34", "Co65": "Si62 2.22, Si56 2.26, Si61 2.28, Si73 2.31, Si74 2.33, Si79 2.34, Si46 2.37, Cl82 2.48", "Cl82": "Si73 2.12, Co65 2.48", "F83": "Si81 1.60"}, "loewdin_charges_e": {"Co64": 0.36, "Co65": 0.4, "Cl82": -0.13, "F83": -0.46, "mean of all atoms": 0.12}, "work_function_eV": 5.55, "dipole_e_Å": -0.27, "other_bonds_since_the_reactants": "Si73–Cl82, Si74–F85, Si79–F84 and Si81–F83 formed, and Si47–Si62, Si48–Si63, Si49–Si55, Si50–Si56, Si52–Si58, Si54–Si60, Cl82–F84 and Cl82–F85 parted"}]}, "structures": {"about": "Positions in Å of the reacting groups and the atoms that hold them, with the vacuum along +z. The minima and saddles are r²SCAN+rVV10's. The slab is periodic in its plane, so two bonded atoms may be printed a cell apart.", "the path's start": "Si46 -1.87 9.74 10.67; Si48 0.01 6.49 10.63; Si55 1.89 7.57 12.14; Si56 0.01 10.81 12.15; Si61 -1.86 7.57 12.15; Si62 -3.73 10.81 12.15; Si63 0.02 4.32 12.14; Co64 0.02 6.49 12.92; Co65 -1.86 9.73 12.98; Si73 0.02 8.65 13.61; Si74 -1.86 11.91 13.61; Si75 1.89 5.41 13.59; Si79 -3.75 8.65 13.62; Si81 -1.87 5.41 13.59; Cl82 -1.86 8.43 16.91; F83 -1.87 6.73 16.53; F84 -1.71 7.99 18.50; F85 -1.84 10.07 17.44", "the path's end": "Si46 -1.88 9.60 10.66; Si48 -0.01 6.53 10.39; Si55 1.93 6.92 12.14; Si56 -0.01 10.21 12.21; Si61 -1.88 7.10 12.07; Si62 -3.71 10.19 12.29; Si63 -0.04 3.70 12.20; Co64 0.01 5.87 12.52; Co65 -1.86 9.18 13.00; Si73 0.07 7.97 13.37; Si74 -1.88 11.45 13.51; Si75 1.87 4.78 13.40; Si79 -3.81 7.97 13.49; Si81 -1.87 4.90 13.51; Cl82 -0.85 8.57 15.18; F83 -1.87 5.12 15.10; F84 -3.94 7.94 15.08; F85 -1.88 11.65 15.10"}, "notes_on_the_results": {"doubts": ["By the path's end, Si47–Si62, Si48–Si63, Si49–Si55, Si50–Si56, Si52–Si58, Si54–Si60, Cl82–F84 and Cl82–F85 parted too. The search didn't ask for that, and the energies include it."]}, "run_times": ["search for the step's paths with the learned potential PET-MAD and D3(BJ) (85 atoms): 917 s on 16 vCPUs (Intel Xeon).", "starts for a second search with the learned potential PET-MAD and D3(BJ) (85 atoms): 458 s on 8 vCPUs (AMD EPYC).", "searches for saddles and their ends with a learned potential, and not DFT (85 atoms): 82 s on one shared H100.", "r²SCAN+rVV10 relaxation, with the learned potential PET-MAD choosing the steps, 2 runs (81 to 85 atoms): 222 to 391 s each on 16 vCPUs (AMD EPYC 9755, Intel Xeon).", "r²SCAN+rVV10 single point, with a search for lower electronic states, 4 runs (81 to 85 atoms): 693 to 1,266 s each on 16 vCPUs (AMD EPYC 9755, Intel Xeon).", "r²SCAN+rVV10 relaxation of a molecule in the DFT code, with the learned potential PET-MAD choosing the steps (4 atoms): 16 s on 8 vCPUs (AMD EPYC).", "r²SCAN+rVV10 single point of a molecule in the DFT code, with a search for lower electronic states (4 atoms): 16 s on 8 vCPUs (AMD EPYC).", "r²SCAN+rVV10 search for saddles and their ends in the DFT code, with the learned potential PET-MAD choosing the steps (85 atoms): 4,047 s on 16 vCPUs (Intel Xeon Platinum 8259CL).", "rev-vdW-DF2 single point of a molecule in the DFT code, with a search for lower electronic states (4 atoms): 15 s on 8 vCPUs (AMD EPYC).", "RPBE single point of a molecule in the DFT code, with a search for lower electronic states (4 atoms): 6 s on 8 vCPUs (AMD EPYC).", "rev-vdW-DF2 single point, with a search for lower electronic states, 2 runs (81 to 85 atoms): 327 to 617 s each on 16 vCPUs (Intel Xeon).", "RPBE single point, with a search for lower electronic states, 2 runs (81 to 85 atoms): 322 to 371 s each on 16 vCPUs (Intel Xeon).", "r²SCAN+rVV10 force constants by finite differences in the DFT code, 2 runs (81 to 85 atoms): 5,613 to 6,062 s each on 16 vCPUs (AMD EPYC 9755, Intel Xeon 6975P-C).", "r²SCAN+rVV10 force constants by finite differences in the DFT code (4 atoms): 137 s on 8 vCPUs (Intel Xeon)."]}